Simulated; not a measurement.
{"formula": "Co3Pd4", "space_group": "C2/m", "property": "plasma frequency and Fermi velocity", "method": {"name": "r²SCAN", "program": "The DFT code and BoltzTraP2 26.3.1", "known_error": "In our tests on 28 metals, its plasma frequencies missed the measured ones by 13% in the median and were mostly too high, most of all in the magnets Fe and FeSn, at 1.7 and 2.6 times the measured."}, "notes": ["BoltzTraP2 interpolated the bands from 4888 irreducible k-points. The sums over the Fermi surface are at 300 K, without spin–orbit coupling. The plasma frequency is Drude's, unscreened. All electrons are taken to have one mean free path λ, which isn't calculated. Correlations that make electrons heavier are left out.", "These are the figures of the magnetic order that is given, and can change much with that order.", "The remaining notes are on the crystal's structure and ground state.", "r²SCAN puts the magnetic metals Cr, Fe and Co too low in energy beside many of their compounds, so one that has been made can seem unstable, most of all where that element is among its competing phases.", "r²SCAN can give a metal moments that are too large, or that the real one lacks, and can choose the wrong order."], "structure": {"cell": {"a": 8.381, "b": 3.75, "c": 6.113, "beta": 100.03}, "sites": [["Co", "2a", 0, 0, 0], ["Co", "4i", 0.1498, 0, 0.4314], ["Pd", "4i", 0.2917, 0, 0.853], ["Pd", "4i", 0.4291, 0, 0.292]], "relaxed_in": "r²SCAN", "starting_structure": "a calculated one from the Alexandria database"}, "values": {"plasma_frequency_eV": 5.29, "rms_fermi_velocity_1e5_m_per_s": 4.61, "resistivity_times_mean_free_path_1e-16_ohm_m2": 10.7, "lowest_plasma_frequency_eV": 4.99, "highest_plasma_frequency_eV": 5.79, "resistivity_times_mean_free_path_along_best_axis_1e-16_ohm_m2": 9.1, "resistivity_times_mean_free_path_along_worst_axis_1e-16_ohm_m2": 11.9, "spin_polarisation_of_current_percent": 49}, "ground_state": {"method": "r²SCAN", "program": "dft", "energy_above_hull_meV_per_atom": 56, "magnetic_order": "ferromagnetic"}, "notes_on_the_results": {"notes": ["The plasma frequency is 5.79 eV at 9° from a, 5.05 at 9° from the normal to the ab plane and 4.99 along b, with a root mean square of 5.29.", "The resistivity times λ is 9.10 × 10⁻¹⁶ Ω m² at 4° from a, 11.4 at 4° from the normal to the ab plane and 11.9 along b, with a harmonic mean of 10.7.", "The mean plasma frequency is 4.57 eV for the majority spin and 2.66 eV for the minority spin, which add in squares. In these sums the two spins have 0.12 and 0.56 states per eV and atom, with root-mean-square velocities of 9.63 and 2.55 × 10⁵ m/s. With one relaxation time, the current's spin polarisation is 49%, in favour of the majority spin."]}, "run_times": {"this_property": ["r²SCAN single point with band energies, 20 runs (7 atoms, 960 k-points, spin-polarised): from 23 s (bands at 320 k-points) to 36 s (bands at 489 k-points) on 16 vCPUs (AMD EPYC), summing to 9.7 min.", "BoltzTraP2, band interpolation and Boltzmann transport, 3 runs (7 atoms): from 36 s (14 bands, 218 irreducible k-points) to 44 s (15 bands, 1,640 irreducible k-points) on 4 vCPUs (Intel Xeon), summing to 2.0 min.", "BoltzTraP2, band interpolation and Boltzmann transport (7 atoms, 15 bands, 4,888 irreducible k-points): 91 s on 32 vCPUs (AMD EPYC).", "Together these used 3.5 vCPU-hours."]}}